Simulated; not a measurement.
{"material": "amorphous Sc₀.₆Hf₀.₄O₁.₇ on GaN", "family": "amorphous insulators on GaN and silicon carbide", "design": {"channel": "GaN", "host": "Sc", "guest": "Hf", "share": 0.4, "nitrogen": 0}, "what": "one cell of amorphous Sc₀.₆Hf₀.₄O₁.₇", "formula": "Hf16Sc24O68", "method": "Quenched from the melt with the learned potential PET-MAD, which also gave the vibrations, and relaxed with its cell in r²SCAN (our DFT code). The gap with vibrations is from one snapshot, so its difference from the gap at rest is noisy. A gap is at Γ. It passes over one filled level for every 20 anions, and up to as many empty ones that are spread over fewer than ten atoms. The optical permittivity is from r²SCAN in VASP.", "check_against_measurements": {"summary": "Barriers for holes were compared with 18 photoemission values from three groups, mostly of simple oxides on GaN. A change of insulator within one group's values was 0.63 eV off, against 1.03 eV for predicting no change, but among the metal oxides alone it was hardly better than predicting no change. Barriers for electrons failed the same check (1.6 eV off, no better than no change), and oxynitrides, the interface's own dipole and the other properties are unchecked.", "properties": {"barrier for holes": {"bar": "missed, with an error in a change of 0.63 eV, where 0.5 was allowed and predicting no change gives 1.03", "least_change_taken_as_resolved": "0.65 eV"}}, "failed": {"barrier for electrons": "an error in a change of 1.63 eV, against a bar of 0.50 and 1.60 for predicting no change"}}, "caveats": ["The hybrid's gaps of these glasses can miss those of real films by about 2 eV either way. Silica's is 9.9 eV against a measured 8.9 (Afanas'ev and Stesmans, 2000), and MgO's barriers on GaN are 2.3 eV for holes and 0.1 for electrons, against a measured 1.2 and 2.8 (Supardan and colleagues, 2019)."], "caution": "Some of these results are doubtful; see the notes after them.", "quench_ps": 13.8, "partly_crystallised": false, "density_g_cm3": 5.861, "optical_permittivity_zz": 4.035, "gap_ev": {"r2scan": 4.422, "hse06": 5.547, "dielectric_dependent_pbe0": 6.28, "dielectric_dependent_pbe0_with_vibrations": 6.076}, "cations": {"Hf": {"anions_around": 6.188, "median_bond_angstrom": 2.093}, "Sc": {"anions_around": 5.583, "median_bond_angstrom": 2.086}}, "largest_force_left_ev_angstrom": 0.031, "structure_from_learned_potential": {"lattice_angstrom": [[11.268, 0.0, 0.0], [0.0, 11.268, 0.0], [0.0, 0.0, 11.268]], "sites_fractional": [["Sc", 0.1687, 0.968, 0.0903], ["Hf", 0.6084, 0.7046, 0.7055], ["Sc", 0.5467, 0.7884, 0.2683], ["O", 0.4064, 0.8912, 0.9305], ["Hf", 0.0075, 0.6946, 0.8936], ["O", 0.18, 0.1251, 0.2399], ["Hf", 0.4796, 0.51, 0.1998], ["Sc", 0.6449, 0.2378, 0.5207], ["O", 0.8674, 0.3972, 0.1929], ["O", 0.9298, 0.8937, 0.5772], ["O", 0.354, 0.3954, 0.2239], ["Sc", 0.4476, 0.7113, 0.9978], ["O", 0.3185, 0.6767, 0.8735], ["O", 0.4094, 0.8081, 0.3962], ["O", 0.9934, 0.2069, 0.4104], ["O", 0.111, 0.2479, 0.8665], ["Sc", 0.2667, 0.838, 0.8092], ["O", 0.6192, 0.2278, 0.6948], ["Hf", 0.8706, 0.527, 0.6044], ["Sc", 0.6062, 0.3966, 0.7384], ["Hf", 0.3445, 0.3853, 0.6305], ["Hf", 0.4999, 0.9256, 0.5103], ["O", 0.4789, 0.1381, 0.9115], ["O", 0.8588, 0.7993, 0.8866], ["Sc", 0.7831, 0.3161, 0.0338], ["O", 0.0799, 0.8005, 0.7619], ["O", 0.9249, 0.3973, 0.96], ["Hf", 0.6124, 0.5163, 0.4669], ["Sc", 0.7042, 0.0222, 0.336], ["O", 0.1791, 0.7276, 0.4277], ["O", 0.5512, 0.6161, 0.3322], ["O", 0.923, 0.7369, 0.3303], ["O", 0.3605, 0.0221, 0.5156], ["O", 0.2819, 0.517, 0.5295], ["O", 0.2655, 0.1005, 0.0299], ["Sc", 0.2718, 0.7836, 0.2689], ["O", 0.0787, 0.6158, 0.2092], ["Sc", 0.5436, 0.9772, 0.8412], ["O", 0.6638, 0.3314, 0.8964], ["Sc", 0.8592, 0.331, 0.3592], ["Sc", 0.8436, 0.89, 0.7407], ["O", 0.9991, 0.0349, 0.0495], ["O", 0.3148, 0.3243, 0.978], ["O", 0.2251, 0.0217, 0.7734], ["O", 0.9289, 0.0496, 0.745], ["Sc", 0.5963, 0.2537, 0.2335], ["Sc", 0.8026, 0.0345, 0.051], ["O", 0.1184, 0.3549, 0.1425], ["O", 0.595, 0.7168, 0.1136], ["O", 0.3291, 0.91, 0.1631], ["O", 0.7552, 0.3934, 0.5053], ["Sc", 0.0119, 0.1109, 0.8905], ["O", 0.6455, 0.9506, 0.9902], ["O", 0.0771, 0.1751, 0.6233], ["O", 0.3779, 0.6726, 0.1837], ["O", 0.5941, 0.0691, 0.4726], ["O", 0.5183, 0.3903, 0.5707], ["O", 0.8857, 0.0035, 0.3758], ["O", 0.4471, 0.5181, 0.0161], ["O", 0.5138, 0.8683, 0.6791], ["O", 0.9846, 0.6683, 0.5536], ["Hf", 0.2463, 0.1105, 0.6077], ["O", 0.4559, 0.1989, 0.1345], ["O", 0.5938, 0.7225, 0.8788], ["Hf", 0.0426, 0.4119, 0.82], ["Sc", 0.0425, 0.6142, 0.3834], ["Sc", 0.2897, 0.1721, 0.8701], ["O", 0.6065, 0.3836, 0.1117], ["O", 0.7657, 0.6123, 0.4722], ["O", 0.3474, 0.215, 0.7069], ["O", 0.1, 0.8879, 0.2428], ["O", 0.7034, 0.995, 0.7658], ["O", 0.2507, 0.2769, 0.5162], ["Hf", 0.4992, 0.3203, 0.977], ["Sc", 0.7626, 0.1567, 0.7623], ["Sc", 0.2982, 0.5024, 0.8998], ["Sc", 0.3395, 0.6768, 0.5202], ["O", 0.7257, 0.2076, 0.3535], ["O", 0.5655, 0.9759, 0.227], ["O", 0.5084, 0.6352, 0.5751], ["O", 0.844, 0.1674, 0.9273], ["O", 0.7031, 0.5409, 0.6926], ["O", 0.7493, 0.7766, 0.6423], ["O", 0.9484, 0.5732, 0.7718], ["O", 0.211, 0.438, 0.7505], ["O", 0.2686, 0.7924, 0.6356], ["Hf", 0.2636, 0.2608, 0.1479], ["Hf", 0.9448, 0.0766, 0.5603], ["Hf", 0.006, 0.4794, 0.1043], ["Sc", 0.8163, 0.7821, 0.4672], ["O", 0.8022, 0.1662, 0.5834], ["O", 0.4451, 0.4177, 0.8039], ["O", 0.098, 0.8061, 0.0169], ["O", 0.8243, 0.8706, 0.1336], ["O", 0.9642, 0.3787, 0.6605], ["O", 0.5699, 0.3938, 0.3387], ["Hf", 0.9731, 0.7729, 0.1624], ["Hf", 0.059, 0.0416, 0.3305], ["O", 0.7304, 0.1679, 0.1327], ["O", 0.9093, 0.6456, 0.0489], ["Hf", 0.0955, 0.8091, 0.5781], ["Sc", 0.0802, 0.3242, 0.5237], ["Sc", 0.4528, 0.0198, 0.0857], ["Sc", 0.7194, 0.781, 0.008], ["O", 0.1171, 0.9867, 0.4895], ["O", 0.6586, 0.8524, 0.4071], ["O", 0.1112, 0.5375, 0.9467], ["O", 0.9803, 0.4545, 0.4384]]}, "structure_after_r2scan": {"lattice_angstrom": [[11.084, 0.118, -0.06], [0.118, 11.173, -0.14], [-0.06, -0.14, 11.494]], "sites_fractional": [["Sc", 0.1633, 0.9675, 0.094], ["Hf", 0.6144, 0.7049, 0.7078], ["Sc", 0.5558, 0.7823, 0.2721], ["O", 0.4105, 0.8884, 0.9286], ["Hf", 0.0128, 0.7034, 0.8964], ["O", 0.1792, 0.1199, 0.2326], ["Hf", 0.468, 0.5046, 0.2008], ["Sc", 0.6514, 0.2358, 0.5253], ["O", 0.86, 0.3984, 0.1886], ["O", 0.9367, 0.896, 0.5839], ["O", 0.3382, 0.3929, 0.2161], ["Sc", 0.4474, 0.7091, 0.9984], ["O", 0.3149, 0.6766, 0.8758], ["O", 0.4159, 0.8117, 0.3931], ["O", 0.9944, 0.2077, 0.4106], ["O", 0.1012, 0.2529, 0.8508], ["Sc", 0.2803, 0.8378, 0.7997], ["O", 0.622, 0.2305, 0.6965], ["Hf", 0.871, 0.5349, 0.6055], ["Sc", 0.6037, 0.399, 0.7441], ["Hf", 0.3423, 0.3904, 0.6314], ["Hf", 0.5116, 0.9208, 0.5144], ["O", 0.4718, 0.1379, 0.908], ["O", 0.8656, 0.818, 0.8961], ["Sc", 0.7756, 0.3148, 0.0376], ["O", 0.0879, 0.8023, 0.7642], ["O", 0.9112, 0.4019, 0.9523], ["Hf", 0.6112, 0.5124, 0.4655], ["Sc", 0.7131, 0.0182, 0.3419], ["O", 0.1825, 0.7307, 0.4225], ["O", 0.5487, 0.6111, 0.331], ["O", 0.9241, 0.7362, 0.3341], ["O", 0.3759, 0.0272, 0.5042], ["O", 0.276, 0.5182, 0.5263], ["O", 0.2075, 0.1049, 0.0006], ["Sc", 0.2777, 0.7954, 0.2705], ["O", 0.0683, 0.609, 0.2066], ["Sc", 0.5439, 0.9789, 0.8413], ["O", 0.6572, 0.3312, 0.8999], ["Sc", 0.8582, 0.3317, 0.3545], ["Sc", 0.8553, 0.8953, 0.7468], ["O", 0.986, 0.0309, 0.0662], ["O", 0.3078, 0.3213, 0.9728], ["O", 0.2494, 0.0167, 0.7527], ["O", 0.9416, 0.0575, 0.7543], ["Sc", 0.5858, 0.2444, 0.2348], ["Sc", 0.7987, 0.0297, 0.0523], ["O", 0.1027, 0.3459, 0.1255], ["O", 0.5942, 0.7192, 0.1126], ["O", 0.3337, 0.9145, 0.1563], ["O", 0.7559, 0.3921, 0.4963], ["Sc", 0.0168, 0.1187, 0.9138], ["O", 0.6391, 0.9476, 0.9932], ["O", 0.0865, 0.1804, 0.6202], ["O", 0.3743, 0.6727, 0.1857], ["O", 0.6132, 0.06, 0.4863], ["O", 0.5195, 0.3941, 0.5746], ["O", 0.8922, 0.999, 0.3859], ["O", 0.4408, 0.5155, 0.0187], ["O", 0.5165, 0.8704, 0.6842], ["O", 0.9912, 0.6688, 0.5508], ["Hf", 0.2571, 0.112, 0.5988], ["O", 0.4441, 0.1864, 0.1292], ["O", 0.5986, 0.7132, 0.8792], ["Hf", 0.035, 0.4175, 0.8161], ["Sc", 0.0483, 0.6103, 0.3807], ["Sc", 0.2846, 0.1712, 0.8585], ["O", 0.5947, 0.3763, 0.1165], ["O", 0.7639, 0.614, 0.4747], ["O", 0.3471, 0.2227, 0.7047], ["O", 0.1019, 0.8865, 0.2466], ["O", 0.7096, 0.9992, 0.7744], ["O", 0.2565, 0.2788, 0.5126], ["Hf", 0.4929, 0.3167, 0.977], ["Sc", 0.7688, 0.1616, 0.7695], ["Sc", 0.2925, 0.5022, 0.8988], ["Sc", 0.3443, 0.6732, 0.5071], ["O", 0.7235, 0.2033, 0.353], ["O", 0.5731, 0.9752, 0.2334], ["O", 0.5138, 0.6423, 0.5724], ["O", 0.8416, 0.1672, 0.9368], ["O", 0.7042, 0.5374, 0.6913], ["O", 0.7601, 0.7731, 0.6513], ["O", 0.9455, 0.5855, 0.7706], ["O", 0.2045, 0.4445, 0.7469], ["O", 0.2783, 0.7835, 0.6302], ["Hf", 0.2525, 0.255, 0.1368], ["Hf", 0.9531, 0.079, 0.5695], ["Hf", 0.9935, 0.4803, 0.0963], ["Sc", 0.8239, 0.7813, 0.4737], ["O", 0.8106, 0.1742, 0.5932], ["O", 0.4397, 0.4227, 0.8041], ["O", 0.0951, 0.804, 0.0274], ["O", 0.8156, 0.8686, 0.1437], ["O", 0.9629, 0.3855, 0.6549], ["O", 0.557, 0.3878, 0.34], ["Hf", 0.9702, 0.7725, 0.1689], ["Hf", 0.0617, 0.0436, 0.3352], ["O", 0.721, 0.1676, 0.1311], ["O", 0.8978, 0.6529, 0.0453], ["Hf", 0.1032, 0.8077, 0.5785], ["Sc", 0.0822, 0.3283, 0.5219], ["Sc", 0.4743, 0.0058, 0.0884], ["Sc", 0.7266, 0.7695, 0.0103], ["O", 0.1256, 0.9867, 0.4897], ["O", 0.6641, 0.8466, 0.4094], ["O", 0.1052, 0.5386, 0.9474], ["O", 0.9812, 0.454, 0.4328]]}, "notes_on_the_results": {"known_limit": "Against 12 measured cases on GaN and SiC, ten of this method's conduction edges were within about 0.8 eV, as often high as low. MgO's was about 3 eV too low, and that of an oxide of Al and Ti 1.5 eV too high. So a change in the barrier for electrons between insulators was no better than predicting none. "}, "run_times": ["r²SCAN and HSE06 on the channel's crystal in our DFT code (4 atoms): 11 s on 16 vCPUs (Intel Xeon).", "melt, quench and vibrations of the glass with PET-MAD, 6 runs (108 atoms): 1,511 to 1,806 s each on 4 vCPUs (AMD EPYC).", "r²SCAN relaxation of the glass in our DFT code, 6 runs (108 atoms): 99 to 429 s each on 16 vCPUs (AMD EPYC).", "levels of the glass in our DFT code, once with HSE06 and twice with dielectric-dependent PBE0, 6 runs (108 atoms): 391 to 631 s each on 16 vCPUs (AMD EPYC).", "melt and quench of the insulator on the channel with PET-MAD, 10 runs (285 atoms): 765 to 2,555 s each on 16 vCPUs (AMD EPYC, Intel Xeon).", "r²SCAN relaxation of the stack in our DFT code, 10 runs (375 atoms): 381 to 980 s each on 16 vCPUs (AMD EPYC, Intel Xeon)."]}